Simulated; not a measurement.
{"material": "amorphous La₀.₇Zr₀.₃O₁.₆₅ on Si₃Ge", "family": "amorphous insulators on silicon, germanium and other cubic channels", "design": {"channel": "Si3Ge", "host": "La", "guest": "Zr", "share": 0.3, "nitrogen": 0}, "what": "one cell of amorphous La₀.₇Zr₀.₃O₁.₆₅", "formula": "La26Zr11O61", "method": "Quenched from the melt with the learned potential PET-MAD, which also gave the vibrations, and relaxed with its cell in r²SCAN (our DFT code). The gap with vibrations is from one snapshot, so its difference from the gap at rest is noisy. A gap is at Γ. It passes over one filled level for every 20 anions, and up to as many empty ones that are spread over fewer than ten atoms. The optical permittivity is from r²SCAN in VASP.", "check_against_measurements": {"summary": "This method failed its check, against internal photoemission from one group on 12 channels and photoemission from seven groups on silicon. Between channels, a change in the insulator's conduction edge over the channel's valence edge was 0.68 eV off (root mean square), where 0.5 was allowed and predicting no change gives 0.70. A change of insulator was 0.69 eV off for electrons, against 0.64, and 0.87 for holes, against 0.92. Without silica, both were about twice as far off as predicting no change. Against internal photoemission, the conduction edges of insulators other than silica lay 0.5 eV too low on silicon, on average, and 0.5 eV too high on germanium. Barriers for holes were 0.7 eV too high on average, and Al₂O₃'s and HfO₂'s on silicon 0.9 to 2.3 eV too high. Nine of the alloy channels weren't compared, SiGe among them. The channel's gap, which the barrier for electrons subtracts, is unchecked, as are the density, the permittivity and the bonds.", "properties": {}}, "caveats": ["By our own rule, a cell is partly crystallised if its cations' strongest Bragg peak is over half a perfect crystal's. Glassy ones have 0.15 to 0.4 of it, and some lie between.", "The hybrid's gaps of these glasses can miss those of real films by about 2 eV either way. Silica's is 9.9 eV against a measured 8.9 (Afanas'ev and Stesmans, 2000)."], "quench_ps": 13.8, "partly_crystallised": false, "density_g_cm3": 6.024, "optical_permittivity_zz": 4.346, "gap_ev": {"r2scan": 3.978, "hse06": 5.006, "dielectric_dependent_pbe0": 5.577, "dielectric_dependent_pbe0_with_vibrations": 5.421}, "cations": {"La": {"anions_around": 7.0, "median_bond_angstrom": 2.478}, "Zr": {"anions_around": 5.909, "median_bond_angstrom": 2.107}}, "largest_force_left_ev_angstrom": 0.034, "structure_from_learned_potential": {"lattice_angstrom": [[11.543, 0.0, 0.0], [0.0, 11.543, 0.0], [0.0, 0.0, 11.543]], "sites_fractional": [["O", 0.4876, 0.6537, 0.5316], ["La", 0.1549, 0.9169, 0.6805], ["La", 0.4426, 0.1502, 0.1762], ["O", 0.4396, 0.328, 0.4943], ["La", 0.6445, 0.9412, 0.3203], ["La", 0.7667, 0.6629, 0.1386], ["O", 0.4577, 0.0301, 0.6735], ["O", 0.0553, 0.0598, 0.3343], ["Zr", 0.2939, 0.3781, 0.0475], ["O", 0.2672, 0.1914, 0.0315], ["O", 0.7256, 0.1467, 0.8857], ["O", 0.7731, 0.7518, 0.9388], ["O", 0.9793, 0.2619, 0.8894], ["O", 0.9187, 0.9672, 0.926], ["Zr", 0.5997, 0.6971, 0.8923], ["La", 0.3972, 0.4103, 0.6768], ["O", 0.4442, 0.7697, 0.8237], ["O", 0.1048, 0.2859, 0.4675], ["O", 0.0301, 0.7992, 0.7928], ["La", 0.0298, 0.7887, 0.991], ["O", 0.0222, 0.4456, 0.3098], ["La", 0.287, 0.6914, 0.4847], ["O", 0.9728, 0.638, 0.1153], ["O", 0.6751, 0.799, 0.4847], ["O", 0.1234, 0.3921, 0.0983], ["O", 0.29, 0.123, 0.3172], ["O", 0.7538, 0.3628, 0.9687], ["O", 0.1302, 0.0977, 0.6067], ["O", 0.3194, 0.3296, 0.2209], ["La", 0.0454, 0.6116, 0.7073], ["O", 0.3153, 0.5505, 0.0787], ["La", 0.5291, 0.8325, 0.6425], ["O", 0.5339, 0.0796, 0.4143], ["La", 0.3394, 0.1118, 0.5212], ["O", 0.8372, 0.9826, 0.3755], ["O", 0.9599, 0.9228, 0.5922], ["O", 0.258, 0.4931, 0.3849], ["Zr", 0.3449, 0.1911, 0.8632], ["La", 0.1248, 0.2487, 0.2698], ["O", 0.2401, 0.7737, 0.9953], ["Zr", 0.8445, 0.4544, 0.3611], ["La", 0.3774, 0.9154, 0.9559], ["La", 0.0579, 0.1017, 0.9743], ["O", 0.8076, 0.4577, 0.1877], ["La", 0.9511, 0.1091, 0.5081], ["Zr", 0.617, 0.6432, 0.4091], ["O", 0.9278, 0.1576, 0.1413], ["La", 0.7375, 0.2688, 0.1538], ["O", 0.2793, 0.3702, 0.8704], ["O", 0.072, 0.9452, 0.1309], ["La", 0.1042, 0.2798, 0.7055], ["Zr", 0.0999, 0.4616, 0.4722], ["O", 0.2335, 0.7127, 0.6836], ["O", 0.9164, 0.2319, 0.664], ["O", 0.6801, 0.3902, 0.7581], ["O", 0.6156, 0.5673, 0.0127], ["La", 0.6354, 0.2478, 0.4688], ["La", 0.7595, 0.5346, 0.6513], ["O", 0.4889, 0.561, 0.3045], ["Zr", 0.9295, 0.0043, 0.2215], ["O", 0.2711, 0.7312, 0.2778], ["O", 0.4889, 0.5323, 0.8285], ["Zr", 0.4192, 0.4082, 0.338], ["O", 0.8803, 0.6969, 0.6277], ["La", 0.2267, 0.9349, 0.2822], ["O", 0.6479, 0.938, 0.7894], ["La", 0.2913, 0.6266, 0.8684], ["La", 0.7179, 0.9636, 0.9985], ["O", 0.6924, 0.1753, 0.6514], ["La", 0.9572, 0.4537, 0.9834], ["La", 0.9064, 0.7784, 0.4531], ["La", 0.8373, 0.8538, 0.7504], ["O", 0.0848, 0.6533, 0.4608], ["O", 0.9292, 0.4749, 0.523], ["O", 0.279, 0.9022, 0.4936], ["O", 0.2273, 0.0482, 0.8477], ["La", 0.1435, 0.5809, 0.2083], ["O", 0.4751, 0.3287, 0.0292], ["O", 0.5569, 0.8153, 0.0202], ["Zr", 0.5886, 0.1065, 0.7691], ["O", 0.4969, 0.2735, 0.7982], ["O", 0.6653, 0.7036, 0.7304], ["O", 0.6493, 0.0791, 0.1613], ["O", 0.0914, 0.5868, 0.9027], ["La", 0.4349, 0.7052, 0.1614], ["O", 0.8078, 0.2795, 0.3598], ["O", 0.3915, 0.9403, 0.1635], ["O", 0.5532, 0.3032, 0.2782], ["O", 0.3033, 0.2334, 0.6893], ["Zr", 0.8124, 0.2749, 0.7975], ["O", 0.476, 0.0873, 0.9273], ["O", 0.907, 0.4606, 0.7815], ["Zr", 0.5854, 0.4079, 0.9164], ["O", 0.7993, 0.6341, 0.3506], ["O", 0.681, 0.4753, 0.4616], ["O", 0.1848, 0.4625, 0.6343], ["O", 0.8195, 0.8752, 0.1638], ["O", 0.606, 0.746, 0.2622]]}, "structure_after_r2scan": {"lattice_angstrom": [[11.128, 0.3, 0.2], [0.3, 11.548, 0.09], [0.2, 0.09, 12.006]], "sites_fractional": [["O", 0.4705, 0.5997, 0.5443], ["La", 0.1719, 0.9308, 0.6752], ["La", 0.4463, 0.1385, 0.2111], ["O", 0.4297, 0.3404, 0.4751], ["La", 0.6087, 0.9371, 0.4439], ["La", 0.778, 0.6762, 0.1515], ["O", 0.4856, 0.9491, 0.6228], ["O", 0.0152, 0.0768, 0.3345], ["Zr", 0.3164, 0.3538, 0.0356], ["O", 0.3199, 0.1699, 0.0226], ["O", 0.7361, 0.1027, 0.8168], ["O", 0.8089, 0.7731, 0.9417], ["O", 0.9747, 0.2545, 0.8649], ["O", 0.9247, 0.9952, 0.9339], ["Zr", 0.6361, 0.7375, 0.913], ["La", 0.3944, 0.4091, 0.6652], ["O", 0.4508, 0.7728, 0.8774], ["O", 0.1331, 0.3007, 0.4617], ["O", 0.0588, 0.8205, 0.8031], ["La", 0.0213, 0.8139, 0.0054], ["O", 0.032, 0.4595, 0.3085], ["La", 0.294, 0.7143, 0.4701], ["O", 0.9752, 0.6422, 0.1123], ["O", 0.6709, 0.7441, 0.5345], ["O", 0.1271, 0.3618, 0.0753], ["O", 0.2618, 0.1303, 0.3074], ["O", 0.7638, 0.3633, 0.954], ["O", 0.0976, 0.1091, 0.6061], ["O", 0.3284, 0.3311, 0.213], ["La", 0.0691, 0.6317, 0.7138], ["O", 0.3214, 0.5329, 0.0717], ["La", 0.5014, 0.7505, 0.6828], ["O", 0.5003, 0.1042, 0.4], ["La", 0.2984, 0.1408, 0.4985], ["O", 0.8173, 0.9535, 0.3763], ["O", 0.963, 0.9148, 0.5888], ["O", 0.2636, 0.5187, 0.3689], ["Zr", 0.3519, 0.1768, 0.8297], ["La", 0.092, 0.2585, 0.2644], ["O", 0.2405, 0.7806, 0.0331], ["Zr", 0.8449, 0.4576, 0.3606], ["La", 0.365, 0.9362, 0.9818], ["La", 0.0643, 0.1252, 0.9892], ["O", 0.8132, 0.4677, 0.1924], ["La", 0.9189, 0.0978, 0.5109], ["Zr", 0.6027, 0.629, 0.4267], ["O", 0.9278, 0.1863, 0.1402], ["La", 0.7308, 0.2978, 0.1468], ["O", 0.2877, 0.3417, 0.8675], ["O", 0.0605, 0.9762, 0.1335], ["La", 0.0763, 0.2966, 0.6863], ["Zr", 0.1145, 0.477, 0.4647], ["O", 0.28, 0.7364, 0.6771], ["O", 0.8675, 0.262, 0.6485], ["O", 0.6641, 0.3794, 0.7601], ["O", 0.6277, 0.5927, 0.0177], ["La", 0.6314, 0.2547, 0.4668], ["La", 0.7798, 0.5198, 0.657], ["O", 0.5147, 0.5602, 0.2887], ["Zr", 0.886, 0.0235, 0.2244], ["O", 0.2531, 0.7401, 0.2736], ["O", 0.4461, 0.5117, 0.8212], ["Zr", 0.4212, 0.418, 0.3227], ["O", 0.881, 0.7022, 0.6629], ["La", 0.1962, 0.9439, 0.2818], ["O", 0.651, 0.8786, 0.7902], ["La", 0.2964, 0.6391, 0.9007], ["La", 0.7209, 0.9844, 0.003], ["O", 0.6967, 0.073, 0.5743], ["La", 0.9699, 0.4553, 0.9666], ["La", 0.8984, 0.7605, 0.4793], ["La", 0.8632, 0.8876, 0.761], ["O", 0.0934, 0.6663, 0.4926], ["O", 0.9325, 0.4978, 0.5076], ["O", 0.2495, 0.922, 0.478], ["O", 0.2325, 0.047, 0.8442], ["La", 0.1575, 0.5817, 0.1891], ["O", 0.5085, 0.3484, 0.0108], ["O", 0.5845, 0.8352, 0.0566], ["Zr", 0.5886, 0.049, 0.7196], ["O", 0.4988, 0.2056, 0.7078], ["O", 0.6505, 0.6189, 0.7909], ["O", 0.7074, 0.0893, 0.1673], ["O", 0.0964, 0.5939, 0.9072], ["La", 0.4417, 0.7322, 0.1807], ["O", 0.8223, 0.2842, 0.3628], ["O", 0.3827, 0.9477, 0.1762], ["O", 0.5659, 0.3047, 0.2812], ["O", 0.2793, 0.2305, 0.678], ["Zr", 0.7996, 0.2603, 0.8051], ["O", 0.4896, 0.0556, 0.8752], ["O", 0.9423, 0.4716, 0.7698], ["Zr", 0.5955, 0.4591, 0.9069], ["O", 0.7804, 0.6404, 0.3473], ["O", 0.6868, 0.4643, 0.4704], ["O", 0.1889, 0.4703, 0.6235], ["O", 0.845, 0.877, 0.1448], ["O", 0.5129, 0.7768, 0.3581]]}, "run_times": ["r²SCAN and HSE06 on the channel's crystal in our DFT code (8 atoms): 120 s on 16 vCPUs (Intel Xeon).", "melt, quench and vibrations of the glass with PET-MAD, 6 runs (98 atoms): 1,840 to 1,894 s each on 4 vCPUs (AMD EPYC).", "r²SCAN relaxation of the glass in our DFT code, 6 runs (98 atoms): 285 to 915 s each on 16 vCPUs (AMD EPYC, Intel Xeon).", "levels of the glass in our DFT code, once with HSE06 and twice with dielectric-dependent PBE0, 6 runs (98 atoms): 290 to 583 s each on 16 vCPUs (AMD EPYC).", "melt and quench of the insulator on the channel with PET-MAD, 10 runs (210 atoms): 434 to 1,147 s each on 16 vCPUs (AMD EPYC, Intel Xeon).", "r²SCAN relaxation of the stack in our DFT code, 10 runs (210 atoms): 219 to 472 s each on 16 vCPUs (AMD EPYC, Intel Xeon)."]}